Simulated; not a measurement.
{"formula": "KYCuSe3", "space_group": "P2_1/m", "property": "electric field gradients and quadrupole couplings", "method": {"name": "r²SCAN+rVV10", "program": "dft", "known_error": "In our tests on 74 crystals, 83 quadrupole couplings of various elements lay typically 10% from the measured ones, and within 25% four times in five, though small ones can be far off."}, "notes": ["The gradients are for atoms at rest. Vzz is the tensor's principal value of largest size. A coupling is the size of eQVzz/h, for the isotope's tabulated quadrupole moment Q (Stone, IAEA, INDC(NDS)-0833, 2021). A site's number counts its element's sites in the structure's order."], "caution": "Some of these results are doubtful; see the notes after them.", "structure": {"cell": {"a": 8.926, "b": 4.038, "c": 9.383, "beta": 107.28}, "sites": [["K", "2e", 0.2027, 0.25, 0.239], ["Y", "2e", 0.6751, 0.25, 0.1436], ["Cu", "2e", 0.083, 0.25, 0.6004], ["Se", "2e", 0.1044, 0.25, 0.8625], ["Se", "2e", 0.5394, 0.25, 0.8292], ["Se", "2e", 0.8054, 0.25, 0.4692]], "relaxed_in": "r²SCAN+rVV10", "starting_structure": "a calculated one from the Alexandria database"}, "values": {"sites": {"K": {"Vzz_1e21_V_per_m2": -0.82, "asymmetry": 0.63, "isotope": "39K", "quadrupole_coupling_size_MHz": 1.19, "highest_NQR_line_MHz": 0.634}, "Y": {"Vzz_1e21_V_per_m2": 2.64, "asymmetry": 0.02}, "Cu": {"Vzz_1e21_V_per_m2": -5.03, "asymmetry": 0.58, "Vzz_axis": "towards a neighbouring Se", "isotope": "63Cu", "quadrupole_coupling_size_MHz": 26.8, "highest_NQR_line_MHz": 14.1}, "Se1": {"Vzz_1e21_V_per_m2": 12.1, "asymmetry": 0.06}, "Se2": {"Vzz_1e21_V_per_m2": 3.1, "asymmetry": 0.39}, "Se3": {"Vzz_1e21_V_per_m2": -16.5, "asymmetry": 0.0}}}, "ground_state": {"method": "r²SCAN+rVV10", "program": "dft", "energy_above_hull_meV_per_atom": 69, "magnetic_order": "none"}, "notes_on_the_results": {"notes": ["By Löwdin's projections, Cu's d orbitals hold 9.66 electrons, and dxy + dx²−y² − (dxz + dyz)/2 − dz² is −0.07, with z along the axis of Vzz. These counts move charge from anions to cations, so they compare only between sites with like neighbours, and to about 0.03 electron. A positive imbalance makes Vzz more positive, but uneven p orbitals, which aren't counted, often outweigh it.", "At K, Y, Se1, Se2 and Se3, a coarser mesh of k-points may change the gradient by up to a quarter, or by 0.04 × 10²¹ V/m² where it is small."]}, "run_times": {"this_property": ["r²SCAN+rVV10 single point with electric field gradients, 2 runs (12 atoms): 17 s (300 k-points) and 31 s (560 k-points) on 16 vCPUs (Intel Xeon).", "r²SCAN+rVV10 single point (12 atoms, 300 k-points): 36 s on 16 vCPUs (Intel Xeon).", "Together these used 22 vCPU-minutes."]}}